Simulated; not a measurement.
{"formula": "Cd4As2Br3", "space_group": "Pa-3", "property": "relaxed structure and ground state", "method": {"name": "OFR2", "program": "VASP 6.6.1", "in_general": "The crystal is relaxed with density functional theory in VASP, a plane-wave PAW code, using OFR2, a meta-GGA functional that takes the density's Laplacian in place of the orbitals' kinetic energy, with spin. DFT starts from a learned potential's guess (PET-MAD or PET-OMat) where that lies near the starting structure, and from the starting structure too where the guess goes far. A few collinear magnetic orders are tried wherever a moment survives, and the relaxation keeps the starting symmetry unless such an order lowers it. All this is at 0 K, for perfectly ordered crystals, without zero-point energy, spin–orbit coupling, a Hubbard U or long-range dispersion forces. VASP gives the energies, forces and stresses, and our own optimiser moves the atoms and the cell, with the stress corrected for the finite cutoff. In our tests 14 of 17 magnets with up to four atoms gave a result, for 4 to 38 core-hours each, and most larger ones hadn't after three hours on 16 CPUs. Its stress missed its energy's slope by enough to move the volumes of elemental H, Mn and Fe by 4 to 5%, and its forces on Zr were noisy by up to 0.08 eV/Å. Two elements that it doesn't take here converged in it to energies that seem too low by over 0.1 eV per atom, and a compound could do the same.", "caveats": ["In our tests this functional took one or more elements, which it isn't run on, to energies that seem too low by over 0.1 eV per atom. A compound could do the same."]}, "values": {"volume_Å3_per_atom": 27.77, "density_g_per_cm3": 5.58, "formation_energy_eV_per_atom": -0.55, "band_gap_eV": 1.25, "least_direct_gap_eV": 1.25, "magnetic_order": "none"}, "structure": {"cell": {"a": 12.598}, "sites": [["Cd", "8c", 0.2208, 0.2208, 0.2208], ["Cd", "24d", 0.0142, 0.7481, 0.4727], ["As", "8c", 0.1037, 0.1037, 0.1037], ["As", "8c", 0.4451, 0.4451, 0.4451], ["Br", "24d", 0.0681, 0.7356, 0.6871]], "relaxed_in": "OFR2", "starting_structure": "a measured one from the Crystallography Open Database", "before_relaxation": {"space_group": "Pa-3", "cell": {"a": 12.625}, "sites": [["Cd", "8c", 0.2197, 0.2197, 0.2197], ["Cd", "24d", 0.0124, 0.7491, 0.4737], ["As", "8c", 0.1024, 0.1024, 0.1024], ["As", "8c", 0.4452, 0.4452, 0.4452], ["Br", "24d", 0.0683, 0.738, 0.6875]]}}, "measured": ["Measured at 150 K: a = 12.625 Å (Kars et al., Acta Crystallographica E, 2014; COD 2239407). The relaxed volume is 0.6% smaller. In the measured cell, the relaxed fractional coordinates put every atom within 0.04 Å of its measured place."], "notes_on_the_results": {"notes": ["Relaxed Cd₄As₂Br₃: space group Pa-3, 72 atoms in the primitive cell, 27.77 Å³ per atom, 5.58 g/cm³", "Neighbours: Cd1 has 1 As at 2.56 Å and 3 Br at 2.75 Å [CdAsBr₃, with angles of 89 and 126°]. Cd2 has 2 As at 2.54 and 2.56 Å and 2 Br at 2.79 and 2.94 Å [CdAs₂Br₂, with angles of 86 to 140°]. As1 has 4 Cd (3 at 2.54 and 1 at 2.56 Å). As2 has 1 As at 2.39 Å and 3 Cd at 2.56 Å. Br has 3 Cd (1 at 2.75, 1 at 2.79 and 1 at 2.94 Å). The shortest Cd–Cd distance is 3.85 Å.", "Formation energy: −0.550 eV per atom, from hcp Cd (space group P6_3/mmc), grey As (space group R-3m) and solid Br₂ (space group Cmce).", "Magnetism: no moments survive from a start with parallel spins.", "Band gap (OFR2): 1.25 eV, direct, at Γ."]}, "run_times": {"this_calculation": ["The learned potential PET-MAD, first guess at the structure, which DFT may not use (72 atoms): 17 s on 4 vCPUs (AMD EPYC).", "VASP, OFR2 single point, 2 runs (72 atoms): 26 min (4 k-points, spin-polarised, light settings) and 64 min (3×3×3 k-mesh) on 16 vCPUs (AMD EPYC).", "The learned potential PET-OMat, finite-difference Hessian to precondition DFT's relaxation (72 atoms): 14 s on 4 vCPUs (AMD EPYC).", "VASP, OFR2 relaxation (72 atoms, 4 k-points, 5 steps): 2.1 h on 32 vCPUs (AMD EPYC).", "VASP, OFR2 single point with band energies (72 atoms, 2×2×2 k-mesh, bands at 8 k-points): 2.3 h on 16 vCPUs (Intel Xeon).", "Together these used 130 vCPU-hours."]}}